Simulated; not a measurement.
{"material": "amorphous Sb₃₅Ge₂₆Se₃₉", "nominal_atomic_percent": {"Ge": 26.0, "Sb": 35.0, "Se": 39.0}, "how_its_cells_were_made": "A learned potential (a NEP) cooled 6 melts of about 100 atoms (starting temperature 1200 K) at 0.7 K/ps, under 0.3 GPa, and another, PET-MAD, annealed them. VASP, in r²SCAN+rVV10 without spin, then relaxed each glass's atoms and volume at 0 K. The melts were cooled under a load, which was chosen to bring six trial glasses near their measured densities. So fast a quench leaves more disorder than a real glass has, and the composition may really crystallise or unmix.", "cell": "Number 5 of 6. One cell's values scatter about the glass's.", "atoms_in_the_cell": {"Ge": 25, "Sb": 34, "Se": 38}, "structure": {"method": "A learned potential's quench, last relaxed in r²SCAN+rVV10 by our DFT code.", "cubic_cell_side_angstrom": 14.133, "positions_angstrom": {"Ge": [[7.77, 13.92, 7.44], [3.17, 6.8, 7.23], [3.05, 0.07, 7.24], [6.1, 5.06, 5.93], [0.55, 4.05, 13.76], [1.44, 5.48, 3.68], [2.68, 12.89, 10.47], [5.55, 7.23, 9.88], [4.33, 10.55, 12.91], [2.44, 5.18, 11.06], [6.56, 2.96, 2.67], [0.49, 8.45, 6.17], [12.24, 7.3, 12.05], [10.0, 8.4, 7.88], [8.57, 1.58, 3.6], [9.28, 10.03, 2.71], [10.64, 10.18, 4.94], [4.12, 8.46, 11.54], [13.62, 6.28, 13.83], [6.05, 1.17, 0.97], [11.83, 9.78, 11.24], [7.99, 6.67, 10.37], [3.33, 11.74, 7.06], [8.07, 12.79, 9.67], [6.68, 2.0, 8.01]], "Sb": [[14.04, 12.19, 8.03], [7.76, 8.9, 13.92], [6.39, 13.28, 5.14], [12.15, 7.88, 2.62], [12.47, 3.41, 12.22], [0.51, 3.02, 2.21], [0.43, 0.76, 7.19], [8.09, 0.4, 11.74], [10.18, 4.58, 5.59], [0.55, 0.39, 13.84], [10.7, 12.53, 10.14], [11.45, 4.78, 0.47], [12.1, 1.24, 1.02], [1.63, 7.6, 11.94], [5.83, 6.52, 2.66], [8.96, 12.91, 0.49], [6.14, 4.27, 12.77], [12.51, 13.44, 3.19], [14.13, 13.07, 11.05], [3.26, 4.1, 7.4], [7.07, 10.29, 9.85], [0.49, 0.82, 4.34], [2.82, 7.53, 0.55], [1.14, 3.57, 9.35], [8.68, 2.39, 9.8], [0.33, 12.21, 1.42], [13.58, 5.34, 7.79], [8.85, 4.49, 11.83], [5.56, 1.49, 12.48], [11.26, 11.82, 7.38], [2.72, 1.42, 1.41], [10.26, 0.27, 6.54], [2.51, 13.25, 3.15], [11.22, 1.13, 9.12]], "Se": [[4.7, 4.94, 10.04], [6.92, 9.33, 2.25], [9.21, 12.46, 3.05], [11.4, 13.27, 13.68], [5.55, 13.19, 1.71], [8.3, 10.01, 7.46], [8.77, 1.48, 1.02], [7.35, 4.76, 1.19], [5.25, 7.93, 7.64], [4.74, 4.2, 3.8], [10.25, 6.76, 13.44], [5.15, 7.29, 13.42], [0.06, 10.61, 11.74], [12.13, 8.87, 8.91], [5.11, 11.06, 5.68], [2.67, 7.62, 5.02], [10.03, 10.19, 0.34], [1.3, 10.95, 5.97], [14.04, 8.33, 0.91], [7.44, 6.68, 4.6], [1.11, 4.14, 5.8], [2.8, 3.81, 13.0], [4.5, 0.95, 5.55], [6.66, 11.06, 12.86], [3.56, 12.79, 12.7], [8.96, 6.27, 8.24], [12.82, 10.1, 3.77], [3.87, 0.59, 9.45], [13.17, 6.01, 4.08], [3.36, 10.08, 0.9], [11.93, 3.35, 7.06], [10.49, 3.12, 3.52], [10.92, 7.9, 5.78], [8.95, 8.81, 11.03], [3.43, 10.91, 9.31], [12.08, 5.41, 10.48], [1.41, 7.75, 8.5], [7.81, 3.22, 6.11]]}}, "density": {"method": "The volume that VASP's r²SCAN+rVV10 gave after the learned potential's quench.", "known_error": "It was about 4% under the measured density in 32 chalcogenide glasses and films.", "g_per_cm3": 5.27}, "thermal_conductivity": {"method": "Calculated by the harmonic theory of Allen and Feldman, in r²SCAN+rVV10 without spin, by our plane-wave PAW DFT code. That relaxed the cell's atoms again at its volume, to 0.003 eV/Å, and found its force constants by perturbation theory, at 300 eV and Γ. They were interpolated to 4×4×4 wavevectors. The long-ranged forces of the Born charges are left out in this cell, and the levels there are smeared by 0.05 eV. A mode's diffusivity sums its couplings to the others by the heat flux, and we gave that sum's delta function a Gaussian's standard deviation of 0.38 meV, which is four spacings of the lower half of the modes. The modes have Bose–Einstein statistics, and the structure is frozen at every temperature. Anharmonicity, the long free paths of sound waves, any electrons' heat and a film's interfaces are left out.", "known_error": "It usually reads low, and it failed its check on changes. For about 35 chalcogenide glasses and films at room temperature, it gave a median of about 0.75 of the measured value, and 0.6 to 1.15 for eight in ten. Most bulk selenides read about 0.7, as did Ge₂Sb₂Te₅, the best-measured film, while one laboratory's films and two Te-rich glasses mostly read high. It followed the changes among bulk Ge–Ga–Se glasses, but among like tellurides it did worse than assuming none. Other temperatures are unchecked, and many such glasses soften or crystallise below 600 K.", "at_300_k_w_per_m_k": 0.157, "along_x_y_and_z_at_300_k_w_per_m_k": [0.153, 0.152, 0.164], "by_temperature_w_per_m_k": {"100 K": 0.144, "150 K": 0.151, "200 K": 0.154, "250 K": 0.156, "300 K": 0.157, "400 K": 0.157, "500 K": 0.158, "600 K": 0.158}, "notes_on_the_results": {"cautions": ["Its response to a field was very uneven, or off by over 10% by the program's estimate, so it was run again without the field."]}}, "run_times": ["r²SCAN+rVV10 relaxation, perturbation theory with a field and Allen–Feldman sums in our DFT code (97 atoms): 1,025 s on 16 vCPUs (AMD EPYC).", "r²SCAN+rVV10 relaxation, perturbation theory and Allen–Feldman sums in our DFT code (97 atoms): 723 s on 16 vCPUs (AMD EPYC)."]}